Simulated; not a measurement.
{"property": "XPS core-level shifts at a defect", "host": "zinc-blende GaAs", "formula": "GaAs", "space_group": "F-43m", "defect": "Ir on a site of Ga", "symbol": "Ir_Ga(+2)", "charge": 2, "series": ["Core-level shifts of the host's atoms around a guest on a site of Ga in zinc-blende GaAs"], "method": "Every value is calculated by DFT, and not measured, in the plane-wave PAW program VASP 6.6.1. The cell has 216 sites, on a lattice from r²SCAN in our DFT code, with one mean-value k-point, a cutoff of 410 eV, a finer grid for the density than usual and the PAW files As_GW, Ga_GW and Ir. The Ga that gets a hole has Ga_d_GW instead, whose d shell is in the valence, both with the hole and without, but not in the relaxation or the table of atoms. The start is the lowest state of this charge in an earlier search of many sites, shapes and spins, in r²SCAN and HSE06. Its relaxation is in the meta-GGA r²SCAN, as a closed shell. That state's bonds, charges and core levels are used to choose at most three atoms, within 5.5 Å of the defect. On that structure, r²SCAN, the screened hybrid HSE06 and the GGA PBEsol give each one's binding energy as the difference of two total energies (ΔSCF), without and with a whole core hole. Its electron leaves the cell, the valence electrons relax, and the atoms and the other core electrons are held. The hole has no spin, and there is no spin–orbit coupling. Such an energy holds a constant of the PAW file, so only its shift is given, from a reference in the same supercell. Our own code aligns each cell with the perfect one by its far atoms' core levels, and takes out the potential of a charged defect's images, as Kumagai and Oba's point charges (Phys. Rev. B 89, 195205) in the crystal's calculated static permittivity. Bader charges are from critic2, with the smooth valence density summed in the whole density's basins, so they can differ from all-electron ones. The warm-ups start from neutral atoms' density, which in a charged cell draws a harmless warning from VASP's mixer (BRMIX).", "definitions": "A positive shift is to a higher binding energy. It's that between two peaks of one sample, with one Fermi level, in the limit of few defects. A defect that moves the Fermi level also moves all the peaks together, which isn't counted. A charged defect's own potential is counted, with no screening by free carriers or by a nearby defect of the other sign. The initial-state part is from the Kohn–Sham core level in the ground state, and the screening part is the rest, which is negative where the electrons screen the hole better than at the reference. The final state is the one that an SCF with a closed shell reached, and there are no satellites, widths or intensities. Few atoms lie beside a dilute defect, so a shift doesn't show that its peak could be seen. A small v is a vacancy.", "lab_check": "This method missed its lab check, whose mark was a mean miss of 25%. On 36 shifts of a host's atom with one or two known bonds changed, r²SCAN's mean miss was 0.63 eV, or 56% of the measured shifts' mean size (59% in HSE06 and 52% in PBEsol). Of the 34 that were measured at 0.3 eV or more, it gave 33 the right sign and 1 almost no shift, but it gave the smaller shift of Si–H in silicon the wrong sign. All are lines of O, C, Si, Ge or As, so no metal's line was checked, and none was measured at a lone defect in a bulk crystal. They are of the same bond at a surface, at an interface or in a film, where its strain, screening and charge differ. Our shift was too large in 13 of the 14 where our defect was charged (mostly O–H), and too small in 15 of the 22 where it was neutral. On 6 shifts between two forms of a guest, mostly in heavily doped or implanted samples, r²SCAN's mean miss was 2.55 eV (89%), with every sign right. Most of that miss is from two shifts in SiO₂ between forms of opposite charge, which it made about 2.5 times too large.", "known_error": "In our tests in r²SCAN, a cell about twice as large moved 35 shifts at 16 charged defects by a mean 0.02 eV (1.5% of their mean size) and at most 0.08, and 12 shifts at 6 neutral ones by a mean 0.04 eV (6%) and at most 0.15, at a deep defect in silicon. A cutoff of 600 eV with harder PAW files for the light elements moved 20 shifts by a mean 0.01 eV (0.7%). Like atoms' core levels in the perfect cells differ by up to 0.04 eV, and mostly by under 0.01, so a shift of under 0.1 eV means little. Searching 47 defects again, with three times the random moves, found a state that was over 0.1 eV lower at 5 of their 154 stable charges (3%), all in oxides.", "notes": ["With one k-point, atoms that should be alike beside a deep defect in silicon can differ in their places and shifts, and the most shifted of them is the one given. This host's narrow gap probably gives it the same error.", "Ir's PAW file holds its 5s and 5p shells frozen. It wasn't tested, but in our tests on gas molecules such files made W's and Pt's 4f shifts 31 and 4% larger than all-electron ΔSCF's in PySCF.", "This PAW file for As freezes the shallow 3d shell that holds the hole, which can put its shifts off, above all beside O or F. "], "lines": [{"line": "Ir 4f", "atom": "Ir1", "which": "the defect's own Ir", "neighbours_in_r²SCAN": "4 As at 2.37 to 2.38 Å", "Bader_charge_in_r²SCAN_e": -0.27, "against": "the line of Ir_i(-1) in the same crystal", "no_value": {"r²SCAN": "With the core hole, the far atoms feel about half of the usual charge or less, by a rough test of ours. So unless a filled defect level is only polarised, the valence band may have given the defect much of an electron, leaving a hole spread over the cell, whose energy this cell can't give."}}, {"line": "As 3d", "atom": "As2", "which": "the As whose bonds the defect changes most, or one of several such, which is on or near a site of its own, 2.4 Å from the nearest part of the defect", "neighbours_in_r²SCAN": "1 Ir at 2.37 Å and 3 Ga at 2.52 Å", "Bader_charge_in_r²SCAN_e": -0.33, "against": "the line of As in the perfect crystal", "note": "With the hole the lowest empty level lies only 0.10 eV in r²SCAN and 0.04 eV in PBEsol above the highest filled one, at this k-point, and the far atoms feel only part of the charge that they do of a hole in the perfect crystal (74% in r²SCAN). So some charge may have fallen towards that hole, or another final state may lie close by, and this shift is less sure.", "shift_eV": {"r²SCAN": 0.73, "HSE06": 0.82, "PBEsol": 0.62}, "agreement_between_methods": "The three methods agree on the sign. They span 0.20 eV, or 28% of their mean size.", "parts_in_r²SCAN_eV": {"initial_state": 0.96, "screening": -0.23}, "alignment_and_images_included_in_r²SCAN_eV": 0.3, "reference_sites_in_r²SCAN": [{"neighbours": "4 Ga at 2.45 Å", "Bader_charge_e": -0.67}]}, {"line": "Ga 2p", "atom": "Ga7", "which": "of the Ga at and around the defect, the one with the largest initial-state shift, which is on or near a site of its own, 4.0 Å from the nearest part of the defect", "neighbours_in_r²SCAN": "4 As at 2.44 to 2.52 Å", "Bader_charge_in_r²SCAN_e": 0.65, "against": "the line of Ga in the perfect crystal", "shift_eV": {"r²SCAN": 0.36, "HSE06": 0.4, "PBEsol": 0.32}, "agreement_between_methods": "The three methods agree on the sign. They span 0.08 eV, or 22% of their mean size.", "parts_in_r²SCAN_eV": {"initial_state": 0.42, "screening": -0.06}, "alignment_and_images_included_in_r²SCAN_eV": 0.29, "reference_sites_in_r²SCAN": [{"neighbours": "4 As at 2.45 Å", "Bader_charge_e": 0.67}]}], "structure_in_r²SCAN": {"shape": "One Ir lies on a 4-fold site of Ga, with 4 As at 2.37 to 2.38 Å.", "largest_force_eV_per_Å": 0.02, "triplet_above_the_closed_shell_at_this_structure_and_k_point_eV": 0.53, "nearest_and_most_shifted_atoms": {"columns": "atom, x, y and z (Å from the defect's middle), Bader charge (e), and initial-state shift (eV; As 3d, Ga 2p and Ir 4f) from its own site in the perfect crystal, or for one of the defect's own atoms from its reference. The initial-state shifts of Ga are rough here, with the d shell frozen, which has moved them by up to 0.6 eV, or more than their size", "rows": ["Ir1 0.000 0.000 0.000 -0.27 +2.57", "As2 -1.370 1.368 -1.370 -0.33 +0.96", "As3 1.356 -1.358 -1.402 -0.35 +0.91", "As4 -1.403 -1.358 1.356 -0.35 +0.91", "As5 1.358 1.402 1.358 -0.35 +0.91", "Ga6 2.826 -0.023 2.825 +0.65 +0.44", "Ga7 0.022 -2.826 2.825 +0.65 +0.44", "Ga8 2.825 -2.826 0.022 +0.65 +0.44", "Ga9 -0.060 2.863 2.831 +0.65 +0.43", "Ga10 2.831 2.864 -0.060 +0.65 +0.43", "Ga11 2.831 0.059 -2.864 +0.65 +0.43", "Ga12 -2.864 0.059 2.831 +0.65 +0.43", "Ga13 -0.060 -2.833 -2.865 +0.65 +0.43", "Ga14 -2.865 -2.833 -0.060 +0.65 +0.43", "Ga15 0.030 2.853 -2.855 +0.65 +0.44", "Ga16 -2.855 2.853 0.031 +0.65 +0.44"]}, "references": {"Ir_i(-1)": "One Ga lies between the sites, with 3 As at 2.44 to 2.45 Å and 1 Ir at 2.53 Å. One Ir lies between the sites, with 4 Ga at 2.38 to 2.61 Å and 3 As at 2.46 to 2.66 Å. A 4-fold site of Ga is empty, 1.07 Å from the Ga and 3.59 Å from the Ir. Those two atoms are 2.53 Å apart."}, "primitive_cell_Å": ["2.8340 -2.8341 0.0000", "-2.8340 0.0000 -2.8340", "2.8340 2.8341 0.0000"], "supercell_matrix": [[3, 6, 3], [3, 0, 3], [3, 0, -3]], "nearest_image_Å": 17}, "run_times": ["r²SCAN relaxation in VASP, with core levels and a triplet's single point, 2 runs (216 to 217 atoms): 1,216 to 1,762 s each on 16 vCPUs (AMD EPYC).", "r²SCAN relaxation of the perfect cell in VASP, with core levels (216 atoms): 655 s on 16 vCPUs (AMD EPYC).", "r²SCAN single point in VASP, and its Bader charges in critic2, 3 runs (216 to 217 atoms): 863 to 1,048 s each on 16 vCPUs (AMD EPYC).", "r²SCAN single points without a core hole and with each, in VASP, from a semilocal warm-up, 5 runs (216 to 217 atoms): 730 to 3,102 s each on 16 vCPUs (AMD EPYC, Intel Xeon).", "HSE06 single point without a core hole, in VASP, from a semilocal warm-up, 4 runs (216 atoms): 1,531 to 2,691 s each on 16 vCPUs (AMD EPYC, Intel Xeon).", "HSE06 single point with a core hole, in VASP, from a semilocal warm-up, 4 runs (216 atoms): 1,613 to 3,403 s each on 16 vCPUs (AMD EPYC, Intel Xeon).", "PBEsol single points without a core hole and with each, in VASP, from a semilocal warm-up, 4 runs (216 atoms): 564 to 3,537 s each on 16 vCPUs (AMD EPYC, Intel Xeon).", "PBEsol single point without a core hole, in VASP, from a semilocal warm-up (216 atoms): 140 s on 16 vCPUs (Intel Xeon)."]}